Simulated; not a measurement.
{"formula": "Pd8Al2Si", "space_group": "C2/m", "property": "orbital make-up of the electronic states", "method": {"name": "r²SCAN, with Löwdin's projections of the states", "program": "our DFT code", "known_error": "In our tests on 61 crystals, our DFT code and VASP agreed within 0.05 eV on a centre and 1 point on a share nine times in ten, but another choice of orbitals often changes a share by 10 to 60% of itself, and typically moves a centre by 0.1 eV, or by 0.3 for an early metal's d and 0.7 for a metal's p."}, "notes": ["Our DFT code projects the states on free atoms' orbitals, made orthogonal by Löwdin's method, and our own script averages over energy, so counts and shares are approximate.", "A shell's centre is the mean energy of the middle 80% of its filled states, over all its element's atoms, and its marks are the means around their 10% and 90% points. Its count includes its share of the bonds, so a formally empty shell has one too.", "Energies are from the Fermi level, and states are counted down to −12 eV, or −17 for Al 3p and Si 3p. A shell may have gaps between its marks, so its centre is a mean and needn't be a level. Weight in a distant band can pull a mark far out, and the centre too.", "Densities of states are of both spins, and are converged to about 5%, except beside narrow peaks and in dips. Those at the Fermi level are averaged over about 0.1 eV, so beside a steep edge they take in its tail.", "The rest of the states lies in shells that aren't named, such as most elements' outer s, or in no orbital, as between the atoms. Most metals' empty p shells aren't projected on, so their neighbours' counts and shares take in part of that weight."], "values": {"filled_shells": {"Pd 4d": {"electrons_per_atom": 9.3, "centre_eV": -3.02, "lower_mark_eV": -5.0, "upper_mark_eV": -1.2}, "Al 3p": {"electrons_per_atom": 2.0, "centre_eV": -3.79, "lower_mark_eV": -5.9, "upper_mark_eV": -0.7}, "Si 3p": {"electrons_per_atom": 2.6, "centre_eV": -4.34, "lower_mark_eV": -5.9, "upper_mark_eV": -0.9}}, "states_at_the_fermi_level_per_eV_per_atom": 0.32, "mean_states_per_eV_per_atom_in_ranges_from_the_fermi_level": {"−1.5 to 0 eV": 0.86, "−0.3 to 0 eV": 0.37, "0 to 0.3 eV": 0.29, "0 to 1.5 eV": 0.26}, "shares_at_the_fermi_level_percent": {"Pd 4d": 49, "Al 3p": 19, "Si 3p": 10, "the rest": 22}, "states_at_the_fermi_level_per_eV_per_atom_of_its_element": {"Pd 4d": 0.22, "Al 3p": 0.33, "Si 3p": 0.35}}, "structure": {"cell": {"a": 15.37, "b": 4.028, "c": 5.459, "beta": 105.79}, "sites": [["Pd", "4i", 0.099, 0, 0.4361], ["Pd", "4i", 0.1515, 0, 0.9685], ["Pd", "4i", 0.2851, 0, 0.6937], ["Pd", "4i", 0.4762, 0, 0.2344], ["Al", "4i", 0.3173, 0, 0.2756], ["Si", "2a", 0, 0, 0]], "relaxed_in": "r²SCAN", "starting_structure": "a calculated one from the Alexandria database"}, "ground_state": {"method": "r²SCAN", "program": "our DFT code", "energy_above_hull_meV_per_atom": 38, "magnetic_order": "none"}, "notes_on_the_results": {"notes": ["Within 1.5 eV of the Fermi level the density of states, per eV and atom and averaged over about 0.1 eV, is highest (1.64) at −1.45 eV. Within 1.5 eV of the Fermi level it is lowest (0.22) at +1.35 eV."]}, "run_times": {"this_property": ["Our DFT code, r²SCAN single point with density of states (11 atoms, 567 k-points, 3,757-point k-mesh for the density of states): 72 s on 16 vCPUs (AMD EPYC)."]}}